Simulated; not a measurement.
{"formula": "C8H3ClN4S4", "space_group": "P2_1/c", "property": "relaxed structure and formation energy", "method": {"name": "r²SCAN+rVV10", "program": "dft", "known_error": "On molecular and organic crystals with hydrogen in our tests, none with a Hubbard U, it put 14 formation energies 0.1 eV per atom below their measured enthalpies, and made volumes 5% too small, on average. Its competing phases and elements may have used any of our builds. Put on one zero, their energies agreed within 0.13 meV per atom in nine of ten, but about one magnetic run in fifty ended in another state."}, "notes": ["The hull is built from a list of measured and predicted phases of these elements, in the same method. Most of those were relaxed by a learned potential and then loosely by DFT, which in a few left the potential's cell as it was.", "The cohesive energy is relative to free atoms, and not to free molecules.", "An organic compound can lie far above the hull and still keep, since its bonds change only over high barriers.", "The groups are judged by their atoms' distances, and leave out bonds to metals.", "A label such as C1 counts that element's sites, in the structure's order.", "The formation energy is relative to graphite, H₂ molecules, N₂ molecules, orthorhombic S₈ and Cl₂ molecules.", "Our list of phases has no other structure of this formula, so none was compared."], "caution": "Some of these results are doubtful; see the notes after them.", "values": {"formation_energy_eV_per_atom": 0.285, "energy_above_hull_meV_per_atom": 458, "cohesive_energy_eV_per_atom": 4.79, "band_gap_eV": 0.28, "gap_is_direct": true, "least_direct_gap_eV": 0.28, "density_g_per_cm3": 1.93, "volume_Å3_per_atom": 13.74, "magnetic_order": "none", "covalent_groups_of_non_metals_per_formula_unit": {"C8H3ClN4S4": 1}, "dimensions_of_bonding": 0, "is_polar": false, "nearest_neighbours_Å": {"C–H": 1.08, "N–N": 1.32, "C–N": 1.33, "C–C": 1.34, "C–S": 1.7, "C–Cl": 1.71}, "neighbours": {"C1 and C2": "1 C at 1.37 Å and 2 S at 1.74 to 1.75 Å", "C3, C4 and C6": "1 H at 1.08 to 1.09 Å, 1 C at 1.34 to 1.36 Å and 1 S at 1.70 to 1.73 Å (C–C–S 117 to 118°)", "C5": "2 C at 1.36 and 1.44 Å (124° apart) and 1 S at 1.75 Å", "C7": "2 N at 1.33 and 1.35 Å and 1 C at 1.44 Å", "C8": "2 N at 1.33 Å (128° apart) and 1 Cl at 1.71 Å", "H1, H2 and H3": "1 C at 1.08 to 1.09 Å", "N1, N2, N3 and N4": "1 C at 1.33 to 1.35 Å and 1 N at 1.32 to 1.34 Å (C–N–N 116 to 117°)", "S1, S2, S3 and S4": "2 C at 1.70 to 1.75 Å (94 to 95° apart)", "Cl": "1 C at 1.71 Å"}, "lowest_mixture_of_other_formulas": [{"formula": "C", "share_of_atoms": 0.4}, {"formula": "NH4Cl", "space_group": "P-43m", "share_of_atoms": 0.225, "formation_energy_eV_per_atom": -0.706, "structure_is_from": "the Materials Project"}, {"formula": "S", "share_of_atoms": 0.188}, {"formula": "N2", "space_group": "P4_2/mnm", "share_of_atoms": 0.163, "formation_energy_eV_per_atom": -0.047, "structure_is_from": "the Materials Project"}, {"formula": "S2Cl2", "space_group": "Fdd2", "share_of_atoms": 0.025, "formation_energy_eV_per_atom": -0.269, "structure_is_from": "the Materials Project"}], "energy_above_that_mixture_meV_per_atom": 458}, "structure": {"cell": {"a": 7.314, "b": 22.441, "c": 7.008, "beta": 107.06}, "sites": [["C", "4e", 0.0247, 0.1228, 0.2373], ["C", "4e", 0.0972, 0.587, 0.4009], ["C", "4e", 0.2405, 0.2086, 0.4122], ["C", "4e", 0.2665, 0.1654, 0.5501], ["C", "4e", 0.3049, -0.0012, 0.0872], ["C", "4e", 0.326, 0.5458, 0.7225], ["C", "4e", 0.3943, 0.0564, 0.1311], ["C", "4e", 0.4511, 0.658, 0.2869], ["H", "4e", 0.3111, 0.2516, 0.4349], ["H", "4e", 0.3606, 0.1683, 0.7015], ["H", "4e", 0.4121, 0.542, 0.8774], ["N", "4e", 0.3589, 0.0962, -0.0166], ["N", "4e", 0.4111, 0.6186, 0.1389], ["N", "4e", 0.4388, 0.15, 0.0264], ["N", "4e", 0.4909, 0.5654, 0.1807], ["S", "4e", 0.0822, 0.1947, 0.18], ["S", "4e", 0.1399, 0.0999, 0.4812], ["S", "4e", 0.1546, 0.5146, 0.3466], ["S", "4e", 0.2043, 0.6103, 0.6468], ["Cl", "4e", 0.3537, 0.7275, 0.2293]], "relaxed_in": "r²SCAN+rVV10", "before_relaxation": {"source": "a measured one from the Crystallography Open Database", "space_group": "P2_1/c", "cell": {"a": 7.475, "b": 22.522, "c": 7.517, "beta": 109.74}, "sites": [["C", "4e", 0.0109, 0.1181, 0.2413], ["C", "4e", 0.1031, 0.5841, 0.3977], ["C", "4e", 0.2168, 0.2026, 0.4345], ["C", "4e", 0.2352, 0.1594, 0.555], ["C", "4e", 0.3068, 0.0009, 0.0948], ["C", "4e", 0.3231, 0.5443, 0.7157], ["C", "4e", 0.3959, 0.0588, 0.1465], ["C", "4e", 0.4527, 0.66, 0.2617], ["H", "4e", 0.2796, 0.2385, 0.4722], ["H", "4e", 0.3113, 0.1639, 0.6808], ["H", "4e", 0.3982, 0.5405, 0.8421], ["N", "4e", 0.367, 0.0989, 0.0089], ["N", "4e", 0.4173, 0.6198, 0.123], ["N", "4e", 0.446, 0.1524, 0.0578], ["N", "4e", 0.4952, 0.5669, 0.1707], ["S", "4e", 0.0723, 0.1913, 0.2026], ["S", "4e", 0.1145, 0.0934, 0.4752], ["S", "4e", 0.1632, 0.5106, 0.3591], ["S", "4e", 0.2033, 0.609, 0.6334], ["Cl", "4e", 0.3597, 0.7291, 0.1955]]}}, "measured": ["Measured at an unlisted temperature: a = 7.475 Å, b = 22.522 Å, c = 7.517 Å and β = 109.74° (Pop et al., RSC Advances, 2013; COD 7238891). The relaxed volume is 7.7% smaller. In the measured cell, the relaxed fractional coordinates put the farthest atom 0.52 Å from its measured place."], "notes_on_the_results": {"notes": ["DFT reaches this structure both by itself and after a learned potential has taken the relaxation's first steps. No distortion of lower symmetry was looked for, except any that an order of spins or orbitals brings, so the crystal may be unstable against one.", "With a gap as narrow as this crystal's, r²SCAN+rVV10 can put the wrong valley lowest, as it does in Ge.", "Its volume ends 8% smaller and its cell's c ends 7% shorter than in the measured structure from which it began. The calculation leaves out thermal and zero-point expansion.", "The strongest bonds, judged by their lengths, form separate C₈H₃N₄S₄Cl groups, and the shortest contact between those is H–N at 2.10 Å. Between atoms other than H it is C–N at 3.11 Å.", "No moments survive from a start with parallel spins.", "The band gap is direct, at the zone-boundary point k = (0.5, 0, 0). Here k is in the reciprocal axes of the conventional cell.", "In r²SCAN+rVV10, a gap as narrow as this crystal's is often half the real one, or less."]}, "run_times": {"relaxation_and_ground_state": ["The learned potential PET-MAD, first guess at the structure, which DFT may not use (80 atoms): 63 s on 4 vCPUs (Intel Xeon).", "r²SCAN+rVV10 single point, 4 runs (80 atoms): from 13 s (12 k-points, light settings) to 71 s (10 k-points, spin-polarised) on 16 vCPUs (Intel Xeon), summing to 2.3 min.", "r²SCAN+rVV10 relaxation, 6 runs (80 atoms): from 18 s (10 k-points, 2 steps) to 2.1 min (20 k-points, 15 steps) on 16 vCPUs, summing to 5.3 min.", "r²SCAN+rVV10 single point with band energies, 3 runs (80 atoms, 24 k-points): from 27 s (bands at 10 k-points) to 71 s (bands at 56 k-points) on 16 vCPUs, summing to 2.8 min.", "Together these used 2.9 vCPU-hours."]}}